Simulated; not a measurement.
{"formula": "Ba2CuF6", "space_group": "Cmce", "property": "orbital make-up of the electronic states", "method": {"name": "r²SCAN+U (U = 3 eV on Cu), with Löwdin's projections of the states", "program": "our DFT code", "known_error": "In our tests on eleven compounds of Cr to Ni, VASP's U, which acts on other orbitals than our DFT code's, gave the d states 1 to 9 points more of the valence edge, in one made the lowest empty state another band's, and moved the d states' centre up by up to 0.4 eV and the anion's p down by up to 0.6 in the five where those were compared, while another choice of orbitals often changes a share by 10 to 60% of itself."}, "notes": ["Our DFT code projects the states on free atoms' orbitals, made orthogonal by Löwdin's method, and our own script averages over energy, so counts and shares are approximate.", "A shell's centre is the mean energy of the middle 80% of its filled states, over all its element's atoms, and its marks are the means around their 10% and 90% points. Its count includes its share of the bonds, so a formally empty shell has one too.", "What a shell has below the lowest energy that is counted, as in the 2s bands of N, O and F, is left out, so its count can be short.", "Energies are from the valence-band top, and states are counted down to −12 eV, or −17 for Ba 5p. A shell may have gaps between its marks, so its centre is a mean and needn't be a level. Weight in a distant band can pull a mark far out, and the centre too.", "The U lowers the filled states of the shell that it acts on and raises the empty ones, so these figures depend on its size.", "The shares of the highest filled and the lowest empty state are means over any states that are degenerate with them. Those within 0.3 eV can differ, since a flatter band nearby can outweigh that state.", "The rest of the states lies in shells that aren't named, such as most elements' outer s, or in no orbital, as between the atoms. Most metals' empty p shells aren't projected on, so their neighbours' counts and shares take in part of that weight.", "The empty d shell of Ba is projected on for the shares, and not for the counts.", "The d shell of Ba is wide enough to take in part of the neighbours' states, so its weight in the filled states can be too high.", "These states are calculated without spin–orbit coupling, which would split Ba 5p.", "The remaining notes are on the crystal's structure and ground state.", "In our tests on five chlorides and bromides, the gap in r²SCAN with a U was up to 1.5 eV too narrow. We have tested no fluoride, whose gap may be several eV too narrow.", "r²SCAN+U can choose the wrong magnetic order, or give one to a crystal that really has none."], "caution": "The crystal's structure or ground state is in some doubt; see the notes after the results.", "structure": {"cell": {"a": 15.82, "b": 5.823, "c": 5.914}, "sites": [["Ba", "8d", 0.35, 0, 0], ["Cu", "4a", 0, 0, 0], ["F", "8d", 0.1186, 0, 0], ["F", "8e", 0.25, 0.248, 0.25], ["F", "8f", 0, 0.2132, 0.67]], "relaxed_in": "r²SCAN+U (U = 3 eV on Cu)", "starting_structure": "a calculated one from the Alexandria database"}, "values": {"filled_shells": {"Ba 5p": {"electrons_per_atom": 5.9, "centre_eV": -9.62, "lower_mark_eV": -9.8, "upper_mark_eV": -8.4}, "Cu 3d": {"electrons_per_atom": 9.1, "centre_eV": -2.81, "lower_mark_eV": -5.0, "upper_mark_eV": -0.9}, "F 2p": {"electrons_per_atom": 5.8, "centre_eV": -2.43, "lower_mark_eV": -4.3, "upper_mark_eV": -1.3}}, "shares_within_0.3_eV_of_the_valence_band_top_percent": {"Cu 3d": 59, "F 2p": 38, "the rest": 4}, "shares_within_0.3_eV_of_the_conduction_band_bottom_percent": {"Cu 3d": 76, "F 2p": 20, "Ba 5d": 1, "the rest": 3}, "shares_of_the_highest_filled_state_percent": {"Cu 3d": 61, "F 2p": 34, "the rest": 5}, "shares_of_the_lowest_empty_state_percent": {"Cu 3d": 75, "F 2p": 18, "Ba 5d": 1, "the rest": 6}, "other_spins_edge_below_the_valence_band_top_eV": 0.23, "other_spins_edge_above_the_conduction_band_bottom_eV": 3.08, "top_and_bottom_have_opposite_spins": false}, "ground_state": {"method": "r²SCAN+U", "program": "our DFT code", "energy_above_hull_meV_per_atom": 0, "magnetic_order": "ferromagnetic", "kind_of_order_is_decided_in_this_method": false}, "notes_on_the_results": {"notes": ["The highest energy at which Ba 5p holds most of the states is −9.29 eV, and the next band begins 3.30 eV above that.", "The remaining notes are on the crystal's structure and ground state.", "The magnetic order is undecided, since the lowest states are too close to rank with confidence.", "The electrons with a U may settle in several states, and this is the lowest that a search found in this cell."]}, "run_times": {"this_property": ["Our DFT code, r²SCAN+U single point with density of states, 2 runs (18 atoms, 5×5×5 k-mesh, 10×10×10 k-mesh for the density of states, spin-polarised): 65 to 72 s each on 16 vCPUs (AMD EPYC).", "Of these, the runs added for the analysis of the shells (methods run: r²SCAN+U) used 17 vCPU-minutes.", "Of these, the runs added for the analysis of the band edges (methods run: r²SCAN+U) used 19 vCPU-minutes.", "A calculation may also rest on runs that weren't added for it."]}}